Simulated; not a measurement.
{"series": "A free film of a compound in the phase α-PbO₂-type (Pbcn) with (001) faces, 6 layers of cations thick, in a 2×1 cell, at its crystal's own lattice, with 5 × (H2O taken up) on each face of the cell", "what_changes": "the compound", "about": "These values are gathered from the members' own records, and the series may have further members that aren't given here. A pair of members is compared in the methods that have both. The methods disagree on it if two put it in opposite orders, each by more than any stated margin, and it's otherwise too close to tell if one is within that margin. Signs are counted likewise. A percentage is null where the mean size is within the margin. Agreement between methods doesn't show that they're right.", "quantities": [{"quantity": "the mean surface energy of its two faces, against free H2O at 0 K, in J/m²", "methods_and_checks": ["Single points, in VASP unless another code is named, on r²SCAN+rVV10 structures that the learned potential PET-MAD searched, at 0 K with static nuclei. One-shot HSE06 is HSE06's energy and levels on r²SCAN+rVV10's orbitals, without self-consistency. r²SCAN+rVV10's adsorption energies of water, with no vibrations, against 10 heats measured on oxides' powders: 39% off on average (our mark is 25%), and 10 are too large in size; the changes between them are 59% off (mark 50%), and 26 of 33 go the right way. This missed our marks. r²SCAN+rVV10's adsorption energies of water and ammonia, with no vibrations, against 6 from thermal desorption off single faces of TiO2 and MgO: 24% off on average (our mark is 25%), and 5 are too large in size; the changes between them are 40% off (mark 50%), and 6 of 6 go the right way. This met our marks. r²SCAN+rVV10's surface energies with water, against 7 measured on powders: 62% off on average (our mark is 25%), and 0 are too large in size; the changes between them are 92% off (mark 50%), and 13 of 17 go the right way. This missed our marks. A search with twice the effort, from another seed, found a lower form, by over 0.02 J/m², in 3 of 34 films with an ending or moved ions that keep their phase. The largest gain was 0.09 J/m², or 8% of their mean surface energy. The records give the forms so found, but a film with no such start may have missed as much."], "members": [{"member": "TiO2", "note": "Some of its molecules are on no cation, and its levels depend on how those are turned, so they aren't compared.", "r²SCAN+rVV10": -0.506, "r²SCAN": -0.498, "PBEsol": -0.606, "LDA": -1.019, "one-shot HSE06": -0.336}, {"member": "GeO2", "note": "Some of its molecules are on no cation, and its levels depend on how those are turned, so they aren't compared.", "r²SCAN+rVV10": -0.702, "r²SCAN": -0.695, "PBEsol": -0.864, "LDA": -1.392, "one-shot HSE06": -0.502}], "agreement": {"margin": 0.02, "all methods": {"on_each_member's_sign": {"agree": 2, "disagree": 0}, "on_each_pair's_order": {"agree": 1, "disagree": 0}}, "r²SCAN against r²SCAN+rVV10": {"on_each_member's_sign": {"agree": 2, "disagree": 0}, "on_each_pair's_order": {"agree": 1, "disagree": 0}, "mean_difference": 0.0075, "mean_absolute_difference_as_percent_of_the_mean_size": 1.2, "mean_absolute_difference_in_changes_between_members_as_percent_of_their_mean_size": 0.5}, "PBEsol against r²SCAN+rVV10": {"on_each_member's_sign": {"agree": 2, "disagree": 0}, "on_each_pair's_order": {"agree": 1, "disagree": 0}, "mean_difference": -0.131, "mean_absolute_difference_as_percent_of_the_mean_size": 21.7, "mean_absolute_difference_in_changes_between_members_as_percent_of_their_mean_size": 31.6}, "LDA against r²SCAN+rVV10": {"on_each_member's_sign": {"agree": 2, "disagree": 0}, "on_each_pair's_order": {"agree": 1, "disagree": 0}, "mean_difference": -0.601, "mean_absolute_difference_as_percent_of_the_mean_size": 99.6, "mean_absolute_difference_in_changes_between_members_as_percent_of_their_mean_size": 90.3}, "one-shot HSE06 against r²SCAN+rVV10": {"on_each_member's_sign": {"agree": 2, "disagree": 0}, "on_each_pair's_order": {"agree": 1, "disagree": 0}, "mean_difference": 0.185, "mean_absolute_difference_as_percent_of_the_mean_size": 30.6, "mean_absolute_difference_in_changes_between_members_as_percent_of_their_mean_size": 15.3}}}, {"quantity": "the film's energy over the compound's usual crystal, against free H2O at 0 K, in meV per cation", "methods_and_checks": ["Single points, in VASP unless another code is named, on r²SCAN+rVV10 structures that the learned potential PET-MAD searched, at 0 K with static nuclei. One-shot HSE06 is HSE06's energy and levels on r²SCAN+rVV10's orbitals, without self-consistency. r²SCAN+rVV10's adsorption energies of water, with no vibrations, against 10 heats measured on oxides' powders: 39% off on average (our mark is 25%), and 10 are too large in size; the changes between them are 59% off (mark 50%), and 26 of 33 go the right way. This missed our marks. r²SCAN+rVV10's adsorption energies of water and ammonia, with no vibrations, against 6 from thermal desorption off single faces of TiO2 and MgO: 24% off on average (our mark is 25%), and 5 are too large in size; the changes between them are 40% off (mark 50%), and 6 of 6 go the right way. This met our marks. r²SCAN+rVV10's surface energies with water, against 7 measured on powders: 62% off on average (our mark is 25%), and 0 are too large in size; the changes between them are 92% off (mark 50%), and 13 of 17 go the right way. This missed our marks. A search with twice the effort, from another seed, found a lower form, by over 0.02 J/m², in 3 of 34 films with an ending or moved ions that keep their phase. The largest gain was 0.09 J/m², or 8% of their mean surface energy. The records give the forms so found, but a film with no such start may have missed as much."], "members": [{"member": "TiO2", "note": "Some of its molecules are on no cation, and its levels depend on how those are turned, so they aren't compared.", "r²SCAN+rVV10": -157.9, "r²SCAN": -148.5, "PBEsol": -180.0, "LDA": -292.6, "one-shot HSE06": -95.9}, {"member": "GeO2", "note": "Some of its molecules are on no cation, and its levels depend on how those are turned, so they aren't compared.", "r²SCAN+rVV10": -67.8, "r²SCAN": -56.9, "PBEsol": -107.9, "LDA": -240.5, "one-shot HSE06": -4.6}], "agreement": {"margin": 3.0, "all methods": {"on_each_member's_sign": {"agree": 2, "disagree": 0}, "on_each_pair's_order": {"agree": 1, "disagree": 0}}, "r²SCAN against r²SCAN+rVV10": {"on_each_member's_sign": {"agree": 2, "disagree": 0}, "on_each_pair's_order": {"agree": 1, "disagree": 0}, "mean_difference": 10.2, "mean_absolute_difference_as_percent_of_the_mean_size": 9.0, "mean_absolute_difference_in_changes_between_members_as_percent_of_their_mean_size": 1.7}, "PBEsol against r²SCAN+rVV10": {"on_each_member's_sign": {"agree": 2, "disagree": 0}, "on_each_pair's_order": {"agree": 1, "disagree": 0}, "mean_difference": -31.1, "mean_absolute_difference_as_percent_of_the_mean_size": 27.6, "mean_absolute_difference_in_changes_between_members_as_percent_of_their_mean_size": 20.0}, "LDA against r²SCAN+rVV10": {"on_each_member's_sign": {"agree": 2, "disagree": 0}, "on_each_pair's_order": {"agree": 1, "disagree": 0}, "mean_difference": -154.0, "mean_absolute_difference_as_percent_of_the_mean_size": 136.2, "mean_absolute_difference_in_changes_between_members_as_percent_of_their_mean_size": 42.2}, "one-shot HSE06 against r²SCAN+rVV10": {"on_each_member's_sign": {"agree": 2, "disagree": 0}, "on_each_pair's_order": {"agree": 1, "disagree": 0}, "mean_difference": 62.6, "mean_absolute_difference_as_percent_of_the_mean_size": 55.5, "mean_absolute_difference_in_changes_between_members_as_percent_of_their_mean_size": 1.3}}}, {"quantity": "the energy of the change from the bare film, against free H2O at 0 K, in eV for each (H2O taken up)", "methods_and_checks": ["Single points, in VASP unless another code is named, on r²SCAN+rVV10 structures that the learned potential PET-MAD searched, at 0 K with static nuclei. One-shot HSE06 is HSE06's energy and levels on r²SCAN+rVV10's orbitals, without self-consistency. r²SCAN+rVV10's adsorption energies of water, with no vibrations, against 10 heats measured on oxides' powders: 39% off on average (our mark is 25%), and 10 are too large in size; the changes between them are 59% off (mark 50%), and 26 of 33 go the right way. This missed our marks. r²SCAN+rVV10's adsorption energies of water and ammonia, with no vibrations, against 6 from thermal desorption off single faces of TiO2 and MgO: 24% off on average (our mark is 25%), and 5 are too large in size; the changes between them are 40% off (mark 50%), and 6 of 6 go the right way. This met our marks. r²SCAN+rVV10's surface energies with water, against 7 measured on powders: 62% off on average (our mark is 25%), and 0 are too large in size; the changes between them are 92% off (mark 50%), and 13 of 17 go the right way. This missed our marks. A search with twice the effort, from another seed, found a lower form, by over 0.02 J/m², in 3 of 34 films with an ending or moved ions that keep their phase. The largest gain was 0.09 J/m², or 8% of their mean surface energy. The records give the forms so found, but a film with no such start may have missed as much."], "members": [{"member": "TiO2", "note": "Some of its molecules are on no cation, and its levels depend on how those are turned, so they aren't compared.", "r²SCAN+rVV10": -1.276, "r²SCAN": -1.122, "PBEsol": -1.121, "LDA": -1.532, "one-shot HSE06": -0.931}, {"member": "GeO2", "note": "Some of its molecules are on no cation, and its levels depend on how those are turned, so they aren't compared.", "r²SCAN+rVV10": -1.389, "r²SCAN": -1.211, "PBEsol": -1.197, "LDA": -1.694, "one-shot HSE06": -0.98}], "agreement": {"margin": 0.03, "all methods": {"on_each_member's_sign": {"agree": 2, "disagree": 0}, "on_each_pair's_order": {"agree": 1, "disagree": 0}}, "r²SCAN against r²SCAN+rVV10": {"on_each_member's_sign": {"agree": 2, "disagree": 0}, "on_each_pair's_order": {"agree": 1, "disagree": 0}, "mean_difference": 0.166, "mean_absolute_difference_as_percent_of_the_mean_size": 12.5, "mean_absolute_difference_in_changes_between_members_as_percent_of_their_mean_size": 21.2}, "PBEsol against r²SCAN+rVV10": {"on_each_member's_sign": {"agree": 2, "disagree": 0}, "on_each_pair's_order": {"agree": 1, "disagree": 0}, "mean_difference": 0.173, "mean_absolute_difference_as_percent_of_the_mean_size": 13.0, "mean_absolute_difference_in_changes_between_members_as_percent_of_their_mean_size": 32.7}, "LDA against r²SCAN+rVV10": {"on_each_member's_sign": {"agree": 2, "disagree": 0}, "on_each_pair's_order": {"agree": 1, "disagree": 0}, "mean_difference": -0.28, "mean_absolute_difference_as_percent_of_the_mean_size": 21.1, "mean_absolute_difference_in_changes_between_members_as_percent_of_their_mean_size": 43.4}, "one-shot HSE06 against r²SCAN+rVV10": {"on_each_member's_sign": {"agree": 2, "disagree": 0}, "on_each_pair's_order": {"agree": 1, "disagree": 0}, "mean_difference": 0.377, "mean_absolute_difference_as_percent_of_the_mean_size": 28.3, "mean_absolute_difference_in_changes_between_members_as_percent_of_their_mean_size": 56.6}}}, {"quantity": "the mean surface stress, in N/m", "methods_and_checks": ["Single points, in VASP unless another code is named, on r²SCAN+rVV10 structures that the learned potential PET-MAD searched, at 0 K with static nuclei. One-shot HSE06 is HSE06's energy and levels on r²SCAN+rVV10's orbitals, without self-consistency. It hasn't been checked against measurements. A search with twice the effort, from another seed, found a lower form, by over 0.02 J/m², in 3 of 34 films with an ending or moved ions that keep their phase. The largest gain was 0.09 J/m², or 8% of their mean surface energy. The records give the forms so found, but a film with no such start may have missed as much."], "members": [{"member": "TiO2", "note": "Some of its molecules are on no cation, and its levels depend on how those are turned, so they aren't compared.", "r²SCAN+rVV10": -0.36}, {"member": "GeO2", "note": "Some of its molecules are on no cation, and its levels depend on how those are turned, so they aren't compared.", "r²SCAN+rVV10": -2.75}]}]}